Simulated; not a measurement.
{"property": "energy of a planar fault", "host": "AlP", "host_structure": "zinc-blende", "fault": "extrinsic stacking fault on (1 1 1)", "series": ["The extrinsic stacking fault on (1 1 1) in zinc-blende crystals", "Planar faults in zinc-blende AlP"], "definition": "The energy is the excess over the perfect crystal, for each unit of the fault's area.", "method": "r²SCAN, with plane waves and PAW, in a periodic cell of 32 atoms with no vacuum, and one fault in its 51 Å. The stacking defines the structure, so none was searched for. The atoms and the cell relaxed along the normal, keeping the threefold symmetry. The plane waves faded out smoothly about a cutoff of 300 eV, with Gaussian smearing of 0.01 eV, and energies are taken to zero width. It was relaxed on 7×7×1 k-points, and its energy is on 12×12×1. The DFT code's search for lower electronic states ran on each final structure, and included magnetic ones. HSE06, PBEsol and LDA repeated it as single points on r²SCAN's structures, at 300, 300 and 300 eV. The structures were scaled by 0.998 for PBEsol and 0.992 for LDA, which brings the pure host to that functional's own volume. HSE06 took the coarser mesh, and its energies add r²SCAN's change from that to the finer one. TASK gave band edges alone. There is no spin–orbit coupling, and no vibration or temperature. Neighbours are listed out to 2.89 Å, or to 1.22 times the nearest one's distance if that is more.", "known_errors": "Against measured intrinsic, I2 and single Shockley faults in 20 semiconductors, the median error was 10% (6 mJ/m²) in r²SCAN, 11% in HSE06, 18% in PBEsol and 29% in LDA. r²SCAN missed by a factor of 1.7 to 4.6 in ZnO, where it was low, and in GaN, InN, BeO, ZnS and ZnSe, where it was high. Other stackings' energies weren't checked. Cells half as long again moved 14 faults' energies by 1.2 mJ/m² (0.5%) on average, and at most by 9 (2.5%).", "fault_energy_mJ_per_m2": {"r2SCAN": 19.2, "HSE06": 15.9, "PBEsol": 7.3, "LDA": 8.8}, "agreement": "The methods agree on the sign. They span 11.9, or 93% of their mean size.", "band_edges": {"about": "These are one-electron levels of the repeated cell, with no exciton. Each shift is from the perfect crystal's edge, aligned by the atoms' potentials midway between faults, and a narrowing over the gap means that the bands overlap. r²SCAN looked for the edges at the crystal's valleys and along lines of the plane's zone, and the other functionals took its best k-points, which are in the cell's first two reciprocal vectors. A share is a level's within 6 Å of a fault's middle, where 25% of the atoms lie. A level that the fault binds weakly or repels depends on the faults' spacing, and on the field that their steps of potential leave between them. A shift away from the gap comes from the repetition, and a lone fault has none. Against 12 measured falls of an exciton's energy at stacking faults, HSE06's narrowing had a median error of 23% (0.03 eV). It was within 15% for six of seven faults in 4H-SiC and 78% too large for the (4,1) fault, and 31 to 52% too small in GaN, ZnO and GaAs. Other boundaries' levels weren't checked. Cells half as long again moved five narrowings by 0.02 eV (14%) on average, and more than doubled 3C-SiC's, which is polar.", "HSE06": {"perfect_gap_eV": 2.281, "narrowing_eV": -0.012, "last_filled_level": {"shift_eV": 0.023, "share_near_a_fault": 0.56, "k_in_the_plane": [0.0, 0.0]}, "first_empty_level": {"shift_eV": 0.036, "share_near_a_fault": 0.05, "k_in_the_plane": [0.5, 0.0]}}, "r2SCAN": {"perfect_gap_eV": 1.925, "narrowing_eV": -0.015, "last_filled_level": {"shift_eV": 0.02, "share_near_a_fault": 0.53, "k_in_the_plane": [0.0, 0.0]}, "first_empty_level": {"shift_eV": 0.035, "share_near_a_fault": 0.05, "k_in_the_plane": [0.5, 0.0]}}, "TASK": {"perfect_gap_eV": 2.48, "narrowing_eV": -0.016, "last_filled_level": {"shift_eV": 0.021, "share_near_a_fault": 0.49, "k_in_the_plane": [0.0, 0.0]}, "first_empty_level": {"shift_eV": 0.038, "share_near_a_fault": 0.04, "k_in_the_plane": [0.5, 0.0]}}, "agreement_on_the_narrowing": "The methods agree on the sign. They span 0.004, or 28% of their mean size."}, "rise_in_an_electron's_potential_energy_across_the_fault_towards_the_cation_face_eV": {"r2SCAN": 0.066, "HSE06": 0.072, "PBEsol": 0.064, "LDA": 0.06}, "at_the_fault_r2SCAN": {"energy_for_each_cell_of_the_plane_meV": 15.6, "area_of_that_cell_ang2": 13.0, "on_the_coarser_mesh_mJ_per_m2": 19.4, "expansion_along_the_normal_ang": 0.018, "before_relaxing_mJ_per_m2": 20.1, "layers_by_cubic_or_hexagonal_stacking": "ccccccchchcccccc", "nearest_inequivalent_atoms": [{"element": "P", "height_ang": -5.15, "stacking": "cubic", "neighbours_ang": "4 Al at 2.374", "bader_charge_e": -2.22}, {"element": "Al", "height_ang": -4.36, "stacking": "hexagonal", "neighbours_ang": "3 P at 2.374, 1 P at 2.379", "bader_charge_e": 2.21}, {"element": "P", "height_ang": -1.98, "stacking": "hexagonal", "neighbours_ang": "3 Al at 2.371, 1 Al at 2.379", "bader_charge_e": -2.21}, {"element": "Al", "height_ang": -1.19, "stacking": "cubic", "neighbours_ang": "4 P at 2.371", "bader_charge_e": 2.22}, {"element": "P", "height_ang": 1.18, "stacking": "cubic", "neighbours_ang": "4 Al at 2.373", "bader_charge_e": -2.22}, {"element": "Al", "height_ang": 1.98, "stacking": "hexagonal", "neighbours_ang": "3 P at 2.374, 1 P at 2.379", "bader_charge_e": 2.21}, {"element": "P", "height_ang": 4.36, "stacking": "hexagonal", "neighbours_ang": "3 Al at 2.371, 1 Al at 2.379", "bader_charge_e": -2.21}, {"element": "Al", "height_ang": 5.15, "stacking": "cubic", "neighbours_ang": "4 P at 2.371", "bader_charge_e": 2.22}]}, "perfect_crystal_r2SCAN": {"space_group": "F-43m (216)", "unstrained_cell_to_which_the_indices_refer": {"a_ang": 5.478, "b_ang": 5.478, "c_ang": 5.478, "alpha": 90.0, "beta": 90.0, "gamma": 90.0}, "bulk_modulus_at_fixed_shape_and_sites_GPa": 90, "unstrained_gap_eV": 1.92, "atoms": [{"element": "P", "neighbours_ang": "4 Al at 2.372", "bader_charge_e": -2.21}, {"element": "Al", "neighbours_ang": "4 P at 2.372", "bader_charge_e": 2.21}]}, "structure_r2SCAN": {"space_group": "P3m1 (156)", "cell_ang": [[3.874, 0.0, 0.0], [1.937, 3.355, 0.0], [0.0, 0.0, 50.623]], "atoms_ang": ["Al 0.000 0.000 -0.009", "P 0.000 0.000 2.364", "Al 3.874 2.236 3.154", "P 3.874 2.236 5.526", "Al 1.937 1.118 6.317", "P 1.937 1.118 8.689", "Al 0.000 0.000 9.479", "P 0.000 0.000 11.852", "Al 3.874 2.236 12.642", "P 3.874 2.236 15.015", "Al 1.937 1.118 15.805", "P 1.937 1.118 18.178", "Al 0.000 0.000 18.968", "P 0.000 0.000 21.340", "Al 3.874 2.236 22.136", "P 3.874 2.236 24.515", "Al 0.000 0.000 25.303", "P 0.000 0.000 27.675", "Al 1.937 1.118 28.471", "P 1.937 1.118 30.850", "Al 0.000 0.000 31.638", "P 0.000 0.000 34.010", "Al 3.874 2.236 34.801", "P 3.874 2.236 37.173", "Al 1.937 1.118 37.963", "P 1.937 1.118 40.336", "Al 0.000 0.000 41.126", "P 0.000 0.000 43.499", "Al 3.874 2.236 44.289", "P 3.874 2.236 46.661", "Al 1.937 1.118 47.452", "P 1.937 1.118 49.824"]}, "run_times": ["r²SCAN relaxation of the perfect crystal, in the DFT code (2 atoms): 7 s on 8 vCPUs (AMD EPYC).", "r²SCAN relaxation of a fault, with single points of it and of the perfect crystal, in the DFT code (32 atoms): 105 s on 16 vCPUs (Intel Xeon 6975P-C).", "HSE06 single points on r²SCAN's structures, in the DFT code (32 atoms): 190 s on 16 vCPUs (Intel Xeon).", "PBEsol search for the perfect crystal's volume, in the DFT code (2 atoms): 6 s on 8 vCPUs (Intel Xeon).", "PBEsol single points on r²SCAN's structures, in the DFT code (32 atoms): 60 s on 16 vCPUs (Intel Xeon).", "LDA search for the perfect crystal's volume, in the DFT code (2 atoms): 8 s on 8 vCPUs (Intel Xeon).", "LDA single points on r²SCAN's structures, in the DFT code (32 atoms): 137 s on 16 vCPUs (Intel Xeon).", "TASK single points on r²SCAN's structures, in the DFT code (32 atoms): 188 s on 16 vCPUs (Intel Xeon 6975P-C)."]}